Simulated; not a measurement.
{"formula": "Ca2Co(BO3)2", "space_group": "C2/m", "property": "lattice thermal conductivity", "of": {"temperature_K": 300}, "method": {"name": "the phonons' Boltzmann equation by relaxation times, with three-phonon and isotope scattering but none by spins, and wave-like tunnelling between branches, on forces from r²SCAN+U", "program": "The DFT code and phono3py 4.13, with our own scripts for the force constants", "known_error": "In our tests near 300 K, some in PBEsol, crystals that were too anharmonic for this method or had imaginary modes came out at 0.3 to 4 times the measured value."}, "notes": ["The crystal is taken as perfectly ordered, and any mixing of its elements on one kind of site, as in a solid solution, would usually lower the conductivity, and greatly if their masses differ widely.", "An element's sites are numbered in the order in which the structure lists them.", "Wavevectors q are in the reciprocal axes of the conventional cell.", "The remaining notes are on the crystal's structure and ground state.", "In our tests on oxides, the gap in r²SCAN with a U missed measured ones by 0.5 eV on average, and was about as often too wide as too narrow.", "r²SCAN+U can choose the wrong magnetic order, or give one to a crystal that really has none."], "caution": "Some of these results are doubtful; see the notes after them.", "values": {"conductivity_W_per_m_K": null}, "structure": {"cell": {"a": 8.651, "b": 5.053, "c": 5.929, "beta": 117.69}, "sites": [["Ca", "4i", 0.2029, 0, 0.6832], ["Co", "2a", 0, 0, 0], ["B", "4i", 0.4497, 0, 0.2422], ["O", "4i", 0.2727, 0, 0.1349], ["O", "8j", 0.0439, 0.2663, 0.2944]], "relaxed_in": "r²SCAN+U (U = 2.3 eV on Co)", "starting_structure": "a calculated one from the Alexandria database"}, "ground_state": {"method": "r²SCAN+U", "program": "dft", "energy_above_hull_meV_per_atom": 20, "magnetic_order": "antiferromagnetic"}, "notes_on_the_results": {"notes": ["Those differ slightly, which adds to the error of any difference between the runs, and can by itself fail a check.", "The conductivity isn't settled, since the fitted force constants give imaginary phonons, among them a long sound wave of 2i cm⁻¹ at q = (0, 1/9, 0) (in the Brillouin zone of C2/m), moving the atoms mostly along c, with 38% of its kinetic energy on O (25% on O2 and 13% on O1), 31% on Ca and 22% on Co, which may be the fit's error or a real instability.", "With the imaginary modes simply left out, phono3py gives 3.6 W/(m K) at 300 K, as a mean over directions, with principal values from 3.3 to 4.2. That is by relaxation times and tunnelling, and without four-phonon scattering. It may be far off, and counts as no value. In our test in DFT, five real crystals with modes of up to 110i cm⁻¹ came out at 0.3 to 1.9 times their measured conductivities.", "The forces are those of the antiferromagnetic state that was calculated, at 0 K. Its spins or orbitals then have less symmetry than the crystal, so the fit averages the force constants over their domains, and misses the harmonic forces by 0.9%. Heat that the spins carry is left out, and so is their scattering of phonons. That scattering would lower the lattice's part, above all where the spins are disordered. In our test at 300 K, MnF₂, MnO and MnTe, and NiO and Fe₂O₃ with a U, came out at 0.7 to 1.4 times their measured conductivities, but Cr₂O₃ at 3.4 times.", "A separate calculation of its harmonic spectrum, by frozen waves, found no imaginary mode at its own wavevectors."]}, "run_times": {"this_property": ["Drawing of randomly displaced supercells: 3 s on 4 vCPUs (Intel Xeon).", "r²SCAN+U single point, 67 runs (spin-polarised): from 29 s (88 atoms, 4 k-points) to 10 min (110 atoms, 2×2×2 k-mesh) on 16 vCPUs, summing to 2.7 h.", "r²SCAN+U single point (88 atoms, 4 k-points, spin-polarised): 12 min on 16 vCPUs (Intel Xeon).", "PBEsol+U single point, 4 runs (22 atoms, spin-polarised): from 13 s (24 k-points, light settings) to 52 s (48 k-points) on 4 vCPUs (Intel Xeon), summing to 1.9 min.", "PBEsol+U single point (22 atoms, 168 k-points, spin-polarised): 25 s on 16 vCPUs (Intel Xeon).", "PBEsol+U search for the lowest filling of the orbitals, 2 runs (22 atoms, 18 k-points, spin-polarised, light settings): 19 to 79 s each on 4 vCPUs (Intel Xeon).", "PBEsol+U relaxation (22 atoms, 48 k-points, spin-polarised, 7 steps): 15 s on 16 vCPUs (AMD EPYC).", "PBEsol+U single point with band energies, 2 runs (22 atoms, 168 k-points, spin-polarised): 36 s (bands at 61 k-points) and 47 s (bands at 173 k-points) on 16 vCPUs (Intel Xeon).", "PBEsol+U DFPT permittivity and Born charges with their ground state (22 atoms, 72 k-points, further k-points of its own for the field's response, spin-polarised): 2.0 min on 16 vCPUs (Intel Xeon).", "phono3py, harmonic phonons, after a fit of force constants to given forces (11 atoms, 810 q-points): 62 s on 16 vCPUs (AMD EPYC).", "phono3py, phonon Boltzmann transport by relaxation times with three-phonon scattering, after a fit of force constants to given forces (11 atoms, 810 q-points): 4.1 min on 16 vCPUs (AMD EPYC).", "Together these used 49 vCPU-hours."]}}